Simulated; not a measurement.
{"case": "C in place of Si at the interface of Ti₅Si₃(10-11) on Si(001)", "method": "The results below are calculated by density functional theory, and not measured. Each follows the name of its functional. The learned potential PET-MAD relaxed 273 starting structures. From its lowest and undistorted sites, r²SCAN in our DFT code (PAW, 500 eV, Gaussian smearing of 0.1 eV) relaxed 24 to 0.02 eV/Å on a shifted 3×3 k-mesh, and gave the listed sites' values on 6×6. The slab has a dipole correction. Its two ends are held, at the distance that PET-MAD's relaxation or else the clean cell gave, unless r²SCAN's stress across it was over 0.3 GPa and so reset that. HSE06, also in our DFT code, ran on the whole cell at r²SCAN's structures. Its value is its difference from r²SCAN on 4×4, added to r²SCAN's. Taking that on 3×3 instead moves the energies and shifts that are given by up to 0.02 eV. For 5 of HSE06's sites our DFT code warned that a state with a gap or unpaired electrons might lie lower, which wasn't pursued. Band edges are the bulk crystal's in the same functional, placed in the cell by the potential at its atoms. For the lower density, only each region's lowest site, and any undistorted rival of a distorted one, were relaxed again by r²SCAN in a wider cell, with spin where they had it and values on 3×3. The meshes leave a change of under about 0.03 eV between the densities unresolved. A site has spin only where a moment is given. Nothing has spin–orbit coupling.", "check_against_measurements": "This method failed its check against measurements: r²SCAN missed 14 segregation and partition energies at silicides and germanides by 0.46 eV (root mean square), against 0.28 eV for guessing zero, though nearly all of those rest on one study each and about half weren't at equilibrium. Its shifts at the lowest site missed 22 measured changes in the effective barrier, mostly at unknown densities of dopant, by 0.26 eV, against 0.29 eV for guessing no change, and had the right sign for only 11 of the 15 that were 0.1 eV or more. No measurement tested the segregation energy from the semiconductor's interior, which site is lowest, the barriers themselves, or any value in HSE06 or at the lower density.", "numerical_checks": "In 24 cases at contacts, r²SCAN single points in VASP came within 0.08 eV of our DFT code's for one segregation energy each and any shift, and a finer k-mesh moved those by up to 0.04 eV. A longer search found no lower site for that energy but for a form of Se in Si that only a dense sheet can take. A slab thinner by a fifth moved four dopants' energies at one contact by up to 0.07 eV from the semiconductor's interior and 0.13 eV from the metal's.", "limits": "This is one ordered interface at 0 K, with one dopant atom in each cell. It has no steps, dislocations, vacancies, clusters or second phases, which can dominate a real sample, and nothing tests whether so much of the dopant would dissolve.", "interface": "Calculated figures here are r²SCAN's, unless another method is named. Ti₅Si₃ (Mn₅Si₃ type, space group P6_3/mcm, with a = 7.45 and c = 5.11 Å before straining) is laid with its (10-11) face on Si(001), and its [1 0 −1 −2] direction along the semiconductor's [1 1 0]. The semiconductor has r²SCAN's own lattice, and the contact is strained to fit it, by −6.4% along that direction and +3.4% across it. That leaves it under a mean compression of 4.1 GPa, which a relaxed film lacks. That stress raises a dopant's energy inside the contact by about 0.13 eV for each 5 Å³ that it adds, and does the opposite for one that shrinks the crystal. This orientation was picked because it fits a small cell, and needn't be the one in which a real film grows. The Si ends in a plane of 4 Si. The next plane has 2 Si and 2 Ti, and the one over it 1 Si. At the interface, 3 Si and 1 Ti lie off the contact's own sites, and are counted with it. The bonds from the semiconductor to the contact, up to 1.2 times the sum of the covalent radii, are 17 Si–Ti of 2.58 to 3.21 Å and 6 Si–Si of 2.39 to 2.49 Å. The slab has 29 Å of the semiconductor under 17 Å of the contact. The contact's far face is held on the strained crystal's sites, and is bare. The clean slab is calculated without spin, though r²SCAN would give the contact moments of up to 0.5 μB an atom. Hydrogen closes every bond of the semiconductor's far face. The learned potential PET-MAD searched over where each crystal ends and how the two lie, with single atoms of Ti and Si added or removed, and r²SCAN relaxed 10 of its lowest structures. The lowest of those was taken. Short anneals with that potential then found no lower arrangement of the same atoms. The search may have missed a lower structure, and kept only abrupt ones, so any mixing or further reaction of the two crystals is left out. The structure wasn't compared with a measured one.", "definitions": "The segregation energy is that of the cell with C on the lowest site found at the interface, less that with it on the lowest found in one side's interior, both in place of Si. It is negative where the dopant prefers the interface, which reaches from about 3.8 Å under the boundary to 3.6 Å over it. The boundary is the height at which Si, below, meets Ti₅Si₃. The energies in sites count from that lowest site at the interface. Every cell is neutral and has one dopant, so in an interior too the dopants form a sheet. Its carriers can pass to the other side, 1 to 2 nm away, so that reference isn't a bulk crystal's at a set Fermi level. The shift is the doped cell's barrier for electrons less the clean cell's, from the electrostatic potential at the deep atoms of each side, so that it includes any band bending in the first 1 to 2 nm. The barrier for holes changes by as much the other way. A barrier lies between the Fermi level and a band edge of bulk Si, and is negative where the Fermi level is in that band. C was also tried in place of Ti or as an interstitial, with DFT only where the potential put that near the lowest. Sites that replace different atoms are compared at the chemical potentials that the crystals Si and Ti₅Si₃ set.", "warnings": ["Some of these results are doubtful; see the notes after them."], "dopant_density_in_1e14_per_cm2": 1.69, "segregation_energy_eV": {"from the interior of Si": {"r2SCAN": -1.03, "HSE06": -1.14}, "from the interior of Ti₅Si₃": {"r2SCAN": -1.1, "HSE06": -1.41}}, "electron_barrier_shift_eV": {"r2SCAN": 0.0, "HSE06": -0.02}, "lowest_site_at_the_interface": {"relaxed_in": "r2SCAN", "place": "the third atomic layer of Ti₅Si₃", "sort": "in place of Si", "height_over_the_boundary_A": 2.1, "neighbours": "1 Si at 1.90 Å and 5 Ti at 2.01 to 2.37 Å", "replaces_atom": 101, "moved_off_that_site_A": 1.0, "largest_move_of_another_atom_A": 1.4}, "partition_energy_eV": {"inside Ti₅Si₃ less inside Si": {"r2SCAN": 0.08, "HSE06": 0.26}}, "barriers_eV": {"r2SCAN": {"clean": {"for electrons": 0.11, "for holes": 0.67}, "doped": {"for electrons": 0.11, "for holes": 0.67}}, "HSE06": {"clean": {"for electrons": 0.19, "for holes": 0.96}, "doped": {"for electrons": 0.17, "for holes": 0.98}}}, "at_a_lower_density_in_r2SCAN": {"dopant_density_in_1e14_per_cm2": 0.56, "segregation_energy_eV": {"from the interior of Si": -0.81, "from the interior of Ti₅Si₃": -0.96}, "electron_barrier_shift_eV": -0.01, "neighbours_at_the_interface": "1 Si at 1.91 Å and 5 Ti at 2.03 to 2.34 Å"}, "over_all_sorts_of_site_in_r2SCAN": {"lowest_sort": {"at the interface": "as an interstitial", "inside Si": "in place of Si", "inside Ti₅Si₃": "as an interstitial"}, "segregation_energy_eV": {"from the interior of Si": -1.82, "from the interior of Ti₅Si₃": 1.47}, "electron_barrier_shift_eV": -0.02}, "sites": [{"relaxed_in": "r2SCAN", "place": "the interior of Si", "sort": "in place of Si", "height_over_the_boundary_A": -15.4, "neighbours": "4 Si at 2.00 to 2.03 Å", "replaces_atom": 43, "counts_as_the_interface": false, "energy_eV": {"r2SCAN": 1.03, "HSE06": 1.14}}, {"relaxed_in": "r2SCAN", "place": "the seventh atomic layer of Si", "sort": "in place of Si", "height_over_the_boundary_A": -8.6, "neighbours": "4 Si at 2.00 to 2.03 Å", "replaces_atom": 75, "counts_as_the_interface": false, "energy_eV": {"r2SCAN": 0.99}}, {"relaxed_in": "r2SCAN", "place": "the third atomic layer of Si", "sort": "in place of Si", "height_over_the_boundary_A": -3.3, "neighbours": "4 Si at 1.93 to 1.97 Å", "replaces_atom": 84, "largest_move_of_another_atom_A": 0.6, "counts_as_the_interface": true, "energy_eV": {"r2SCAN": 0.37, "HSE06": 0.42}, "electron_barrier_shift_eV": {"r2SCAN": 0.47, "HSE06": 0.57}}, {"relaxed_in": "r2SCAN", "place": "the third atomic layer of Si", "sort": "in place of Si", "height_over_the_boundary_A": -3.2, "neighbours": "4 Si at 1.97 to 2.02 Å", "replaces_atom": 89, "counts_as_the_interface": true, "energy_eV": {"r2SCAN": 0.39}, "electron_barrier_shift_eV": {"r2SCAN": 0.0}}, {"relaxed_in": "r2SCAN", "place": "the first atomic layer of Si", "sort": "in place of Si", "height_over_the_boundary_A": -0.4, "neighbours": "3 Si at 1.95 to 2.03 Å and 3 Ti at 2.36 to 2.66 Å", "replaces_atom": 86, "counts_as_the_interface": true, "energy_eV": {"r2SCAN": 0.72}, "electron_barrier_shift_eV": {"r2SCAN": 0.1}}, {"relaxed_in": "r2SCAN", "place": "the interface", "sort": "as an interstitial", "height_over_the_boundary_A": 2.1, "neighbours": "1 Si at 1.87 Å and 4 Ti at 2.04 to 2.19 Å", "counts_as_the_interface": true, "energy_eV": {"r2SCAN": -0.79, "HSE06": -0.69}, "electron_barrier_shift_eV": {"r2SCAN": -0.02, "HSE06": -0.04}}, {"relaxed_in": "r2SCAN", "place": "the third atomic layer of Ti₅Si₃", "sort": "in place of Si", "height_over_the_boundary_A": 2.1, "neighbours": "1 Si at 1.90 Å and 5 Ti at 2.01 to 2.37 Å", "replaces_atom": 101, "moved_off_that_site_A": 1.0, "largest_move_of_another_atom_A": 1.4, "counts_as_the_interface": true, "energy_eV": {"r2SCAN": 0.0, "HSE06": 0.0}, "electron_barrier_shift_eV": {"r2SCAN": 0.0, "HSE06": -0.02}}, {"relaxed_in": "r2SCAN", "place": "the third atomic layer of Ti₅Si₃", "sort": "in place of Si", "height_over_the_boundary_A": 2.1, "neighbours": "1 Si at 1.88 Å and 5 Ti at 2.03 to 2.43 Å", "replaces_atom": 101, "moved_off_that_site_A": 0.9, "an_atom_beside_it_bonds_to_one_beside_its_copy_in_the_next_cell": true, "largest_move_of_another_atom_A": 1.5, "counts_as_the_interface": true, "energy_eV": {"r2SCAN": 0.2}, "electron_barrier_shift_eV": {"r2SCAN": null}}, {"relaxed_in": "r2SCAN", "place": "the interior of Ti₅Si₃", "sort": "in place of Si", "height_over_the_boundary_A": 7.5, "neighbours": "7 Ti at 2.20 to 2.65 Å", "replaces_atom": 134, "counts_as_the_interface": false, "energy_eV": {"r2SCAN": 1.24}}, {"relaxed_in": "r2SCAN", "place": "the interior of Ti₅Si₃", "sort": "as an interstitial", "height_over_the_boundary_A": 7.9, "neighbours": "6 Ti at 2.06 to 2.25 Å", "counts_as_the_interface": false, "energy_eV": {"r2SCAN": -2.23}}, {"relaxed_in": "r2SCAN", "place": "the interior of Ti₅Si₃", "sort": "in place of Si", "height_over_the_boundary_A": 9.0, "neighbours": "8 Ti at 2.23 to 2.63 Å", "replaces_atom": 133, "counts_as_the_interface": false, "energy_eV": {"r2SCAN": 1.1, "HSE06": 1.41}}, {"relaxed_in": "r2SCAN", "place": "the interior of Ti₅Si₃", "sort": "as an interstitial", "height_over_the_boundary_A": 10.0, "neighbours": "6 Ti at 2.07 to 2.24 Å", "counts_as_the_interface": false, "energy_eV": {"r2SCAN": -2.26}}], "change_in_an_electrons_potential_energy": {"about": "In r²SCAN, with the dopant on that lowest site: the median over the other atoms in slices of 4 Å, against the deep atoms of Si.", "height_over_the_boundary_A": [-29, -26, -22, -18, -14, -10, -6, -2, 2, 6, 10, 14, 17], "eV": [0.0, 0.0, 0.0, 0.0, 0.0, 0.0, 0.0, -0.04, -0.06, -0.04, -0.01, 0.0, 0.0]}, "why_null": ["For a shift in sites: a site's form may exist only in a dense sheet, and no wider cell bore it out."], "structures": {"about": "Cartesian positions in Å, both relaxed in r²SCAN. The doped one has the lowest site at the interface, and began from PET-MAD's relaxed structure. Atoms count from 1.", "cell": [[-7.6993, 0.0, 0.0], [-3.8496, -7.6993, 0.0], [0.0, 0.0, 60.6858]], "boundary_z": 36.78, "held_atoms": [1, 2, 9, 10, 17, 18, 25, 26, 33, 34, 35, 36, 37, 38, 39, 40, 152, 154, 155, 156, 158, 159, 161, 163, 165, 166], "clean": ["Si -7.370 -7.690 7.873", "Si -7.718 -5.765 9.159", "Si -1.939 -1.915 10.518", "Si -5.753 -7.689 11.878", "Si -7.678 -3.839 13.238", "Si -7.681 -1.914 14.599", "Si -5.756 -5.763 15.960", "Si -5.756 -3.838 17.322", "Si -11.220 -7.690 7.873", "Si -3.869 -5.765 9.159", "Si -5.789 -1.915 10.518", "Si -9.603 -7.689 11.878", "Si -3.828 -3.839 13.238", "Si -3.831 -1.914 14.599", "Si -9.606 -5.763 15.961", "Si -9.606 -3.838 17.322", "Si -3.521 -3.840 7.874", "Si -3.868 -1.915 9.159", "Si -9.639 -5.764 10.518", "Si -9.603 -3.839 11.878", "Si -7.678 -7.688 13.239", "Si -7.681 -5.763 14.599", "Si -1.906 -1.913 15.960", "Si -5.756 -7.688 17.321", "Si -7.371 -3.841 7.873", "Si -7.718 -1.916 9.159", "Si -5.789 -5.764 10.518", "Si -5.753 -3.839 11.878", "Si -11.527 -7.688 13.239", "Si -3.831 -5.763 14.599", "Si -5.756 -1.914 15.960", "Si -9.606 -7.688 17.321", "H -5.897 -7.689 7.670", "H -7.937 -7.690 6.500", "H -9.746 -7.690 7.671", "H -4.087 -7.690 6.500", "H -4.086 -3.840 6.500", "H -2.047 -3.840 7.672", "H -7.940 -3.840 6.501", "H -5.898 -3.841 7.667", "Si -11.531 -7.687 18.682", "Si -3.832 -5.763 20.044", "Si -5.756 -1.911 21.406", "Si -9.607 -7.686 22.770", "Si -3.833 -3.837 24.127", "Si -3.832 -1.915 25.490", "Si -9.604 -5.758 26.847", "Si -9.605 -3.844 28.222", "Si -3.832 0.004 29.569", "Si -7.681 -7.687 18.682", "Si -7.682 -5.763 20.044", "Si -1.907 -1.912 21.405", "Si -5.757 -7.686 22.766", "Si -7.681 -3.836 24.124", "Si -7.684 -1.913 25.487", "Si -5.759 -5.756 26.855", "Si -5.761 -3.826 28.216", "Si -11.532 -7.679 29.554", "Si -7.681 -3.837 18.683", "Si -7.681 -1.912 20.044", "Si -5.757 -5.762 21.404", "Si -5.757 -3.837 22.764", "Si -11.534 -7.685 24.130", "Si -3.834 -5.759 25.492", "Si -5.760 -1.909 26.847", "Si -9.603 -7.681 28.204", "Si -3.837 -3.831 29.579", "Si -3.831 -3.837 18.683", "Si -3.832 -1.912 20.044", "Si -9.606 -5.763 21.406", "Si -9.607 -3.837 22.765", "Si -7.680 -7.686 24.131", "Si -7.680 -5.757 25.487", "Si -1.907 -1.920 26.852", "Si -5.761 -7.692 28.203", "Si -7.680 -3.838 29.588", "Si -7.665 -5.782 30.936", "Si -1.887 -1.881 32.311", "Si -5.769 -7.688 33.749", "Si -7.726 -3.942 35.062", "Si -5.734 -5.123 37.230", "Si -3.861 -5.765 30.925", "Si -5.767 -1.954 32.287", "Si -9.619 -7.684 33.563", "Si -3.773 -3.798 34.903", "Si -3.862 -1.908 36.315", "Si -3.823 -1.909 30.950", "Si -9.620 -5.745 32.238", "Si -9.561 -3.831 33.591", "Si -7.807 -7.612 35.041", "Si -7.991 -5.769 36.622", "Si -1.600 -2.732 38.166", "Si -7.683 -1.887 30.923", "Si -5.757 -5.772 32.342", "Si -5.783 -3.856 33.695", "Si -11.439 -7.677 35.043", "Si -3.586 -5.655 36.329", "Si -5.710 -2.749 37.580", "Ti -5.923 -0.002 37.319", "Ti -9.838 -5.204 38.620", "Si -4.280 -6.632 38.507", "Ti -6.950 -1.699 39.650", "Ti -6.977 -6.441 39.065", "Ti -3.228 -0.216 41.401", "Ti -7.066 -3.207 42.007", "Ti -2.264 -3.077 40.800", "Ti -5.111 -4.234 39.651", "Ti -6.117 -0.516 42.637", "Ti -3.976 -6.638 40.978", "Ti -8.840 -5.607 41.675", "Ti -3.879 -1.599 38.871", "Si -0.881 -1.214 42.049", "Si -7.761 -4.123 39.729", "Si -4.737 -2.297 41.264", "Si -1.609 -0.748 39.568", "Si -6.208 -5.552 41.608", "Si -9.262 -7.418 39.976", "Ti -3.197 -1.780 43.369", "Ti -4.127 -4.504 42.767", "Si -9.357 -3.813 43.352", "Ti -1.945 -0.217 36.853", "Si -7.708 -2.027 36.468", "Ti -7.048 -4.778 44.050", "Ti -3.245 -3.266 45.381", "Ti -7.099 -6.269 46.092", "Ti -10.037 -6.040 44.738", "Ti -5.265 -7.104 43.707", "Ti -7.967 -1.995 44.687", "Ti -5.052 -0.915 45.738", "Si -8.615 -4.232 46.104", "Si -7.943 -7.121 43.739", "Si -4.775 -5.297 45.359", "Si -2.352 -0.915 45.738", "Si -5.540 -2.733 44.109", "Ti -6.177 -3.502 46.712", "Ti -3.204 -0.066 48.112", "Ti -3.201 -4.760 47.406", "Ti -3.249 -6.252 49.436", "Ti -3.257 -1.567 50.138", "Ti -6.177 -1.327 48.790", "Ti -1.412 -2.411 47.751", "Ti -6.168 -6.483 50.765", "Ti -7.968 -5.000 48.722", "Ti -5.061 -3.911 49.795", "Ti -4.130 -7.517 46.783", "Si -8.611 -7.218 50.159", "Si -4.097 -2.416 47.760", "Si -0.926 -0.597 49.405", "Si -9.385 -6.795 47.373", "Si -2.343 -3.908 49.772", "Si -5.530 -5.725 48.144", "Ti -3.197 -3.067 52.125", "Ti -7.042 -0.075 51.419", "Ti -7.083 -1.555 53.446", "Ti -3.233 -4.564 54.147", "Ti -6.163 -4.317 52.818", "Ti -9.083 -5.424 51.832", "Ti -4.117 -0.304 52.753", "Ti -5.032 -6.909 53.796", "Ti -7.941 -2.830 50.830", "Si -4.757 -2.530 54.186", "Si -4.082 -5.433 51.849", "Si -8.607 -3.589 53.407", "Si -5.518 -2.109 51.457", "Si -10.039 -6.909 53.796", "Si -1.673 -1.033 52.164"], "doped": ["Si -7.370 -7.690 7.880", "Si -7.718 -5.765 9.166", "Si -1.937 -1.916 10.528", "Si -5.746 -7.691 11.890", "Si -7.669 -3.842 13.253", "Si -7.667 -1.918 14.616", "Si -5.741 -5.768 15.980", "Si -5.737 -3.844 17.343", "Si -11.220 -7.690 7.880", "Si -3.869 -5.765 9.165", "Si -5.788 -1.916 10.528", "Si -9.595 -7.691 11.889", "Si -3.819 -3.842 13.253", "Si -3.818 -1.918 14.616", "Si -9.591 -5.768 15.980", "Si -9.587 -3.844 17.344", "Si -3.521 -3.840 7.880", "Si -3.868 -1.915 9.166", "Si -9.638 -5.766 10.528", "Si -9.595 -3.842 11.890", "Si -7.669 -7.692 13.253", "Si -7.667 -5.767 14.616", "Si -1.892 -1.919 15.980", "Si -5.737 -7.693 17.343", "Si -7.371 -3.841 7.879", "Si -7.718 -1.916 9.165", "Si -5.787 -5.766 10.528", "Si -5.746 -3.841 11.890", "Si -11.519 -7.692 13.253", "Si -3.818 -5.767 14.616", "Si -5.741 -1.919 15.980", "Si -9.586 -7.693 17.343", "H -5.897 -7.689 7.677", "H -7.937 -7.690 6.507", "H -9.746 -7.690 7.677", "H -4.087 -7.690 6.507", "H -4.086 -3.840 6.507", "H -2.047 -3.840 7.679", "H -7.940 -3.840 6.508", "H -5.898 -3.841 7.674", "Si -11.510 -7.694 18.707", "Si -3.806 -5.770 20.071", "Si -5.730 -1.919 21.434", "Si -9.576 -7.695 22.800", "Si -3.800 -3.847 24.161", "Si -3.797 -1.925 25.528", "Si -9.564 -5.767 26.882", "Si -9.565 -3.851 28.256", "Si -3.786 -0.005 29.613", "Si -7.660 -7.694 18.706", "Si -7.656 -5.770 20.071", "Si -1.880 -1.920 21.434", "Si -5.726 -7.696 22.799", "Si -7.647 -3.845 24.158", "Si -7.645 -1.923 25.525", "Si -5.722 -5.771 26.892", "Si -5.722 -3.848 28.262", "Si -11.479 -7.686 29.598", "Si -7.660 -3.845 18.707", "Si -7.656 -1.920 20.070", "Si -5.730 -5.771 21.434", "Si -5.725 -3.845 22.795", "Si -11.500 -7.696 24.164", "Si -3.797 -5.770 25.527", "Si -5.721 -1.924 26.893", "Si -9.556 -7.689 28.242", "Si -3.791 -3.852 29.619", "Si -3.811 -3.845 18.708", "Si -3.806 -1.919 20.070", "Si -9.580 -5.771 21.435", "Si -9.575 -3.845 22.798", "Si -7.650 -7.698 24.164", "Si -7.642 -5.768 25.521", "Si -1.869 -1.927 26.889", "Si -5.713 -7.702 28.248", "Si -7.646 -3.850 29.633", "Si -7.634 -5.792 30.989", "Si -1.844 -1.885 32.313", "Si -5.724 -7.686 33.740", "Si -7.671 -3.902 35.106", "Si -5.489 -5.202 37.280", "Si -3.791 -5.778 30.981", "Si -5.711 -1.957 32.354", "Si -9.530 -7.738 33.711", "Si -3.669 -3.776 34.952", "Si -3.591 -1.921 36.429", "Si -3.789 -1.928 30.980", "Si -9.566 -5.799 32.338", "Si -9.488 -3.824 33.606", "Si -7.645 -7.615 35.127", "Si -7.963 -5.687 36.689", "Si -1.711 -2.786 38.108", "Si -7.619 -1.896 30.965", "Si -5.708 -5.766 32.363", "Si -5.703 -3.865 33.756", "Si -11.472 -7.736 35.076", "Si -3.271 -5.702 36.210", "Si -5.576 -2.829 37.501", "Ti -5.550 -0.140 37.131", "Ti -10.150 -5.272 38.644", "C -4.660 -5.817 38.878", "Ti -6.994 -1.766 39.566", "Ti -6.933 -6.458 39.045", "Ti -3.294 -0.194 41.389", "Ti -7.128 -3.215 41.982", "Ti -2.339 -3.106 40.791", "Ti -5.293 -4.105 39.727", "Ti -6.187 -0.478 42.626", "Ti -4.118 -6.689 40.659", "Ti -8.938 -5.637 41.655", "Ti -3.921 -1.630 38.915", "Si -0.931 -1.198 41.988", "Si -7.914 -4.190 39.679", "Si -4.794 -2.268 41.334", "Si -1.686 -0.861 39.634", "Si -6.262 -5.568 41.665", "Si -9.330 -7.451 39.889", "Ti -3.190 -1.764 43.369", "Ti -4.148 -4.530 42.734", "Si -9.393 -3.835 43.349", "Ti -0.575 0.215 37.678", "Si -7.598 -2.061 36.602", "Ti -7.053 -4.765 44.044", "Ti -3.269 -3.264 45.371", "Ti -7.115 -6.270 46.081", "Ti -10.047 -6.034 44.764", "Ti -5.261 -7.113 43.704", "Ti -7.988 -1.996 44.655", "Ti -5.061 -0.920 45.733", "Si -8.628 -4.223 46.094", "Si -7.972 -7.113 43.728", "Si -4.787 -5.304 45.357", "Si -2.363 -0.916 45.732", "Si -5.553 -2.710 44.056", "Ti -6.188 -3.497 46.693", "Ti -3.209 -0.067 48.108", "Ti -3.208 -4.761 47.400", "Ti -3.258 -6.253 49.433", "Ti -3.262 -1.567 50.136", "Ti -6.184 -1.328 48.791", "Ti -1.421 -2.409 47.747", "Ti -6.173 -6.482 50.761", "Ti -7.976 -4.999 48.714", "Ti -5.067 -3.912 49.792", "Ti -4.139 -7.522 46.779", "Si -8.616 -7.217 50.155", "Si -4.108 -2.417 47.755", "Si -0.932 -0.599 49.404", "Si -9.394 -6.801 47.375", "Si -2.349 -3.909 49.770", "Si -5.539 -5.722 48.132", "Ti -3.197 -3.067 52.125", "Ti -7.045 -0.075 51.418", "Ti -7.083 -1.555 53.446", "Ti -3.233 -4.564 54.147", "Ti -6.163 -4.317 52.818", "Ti -9.085 -5.424 51.832", "Ti -4.117 -0.304 52.753", "Ti -5.032 -6.909 53.796", "Ti -7.946 -2.832 50.828", "Si -4.757 -2.530 54.186", "Si -4.085 -5.433 51.846", "Si -8.607 -3.589 53.407", "Si -5.520 -2.110 51.456", "Si -10.039 -6.909 53.796", "Si -1.673 -1.033 52.164"]}, "notes_on_the_results": {"warnings": ["At the interface r²SCAN puts C 0.79 eV lower as an interstitial, so the main values aren't those of its lowest site.", "In r²SCAN the fit leaves Ti₅Si₃ under a mean pressure of 4.1 GPa, which can move a misfitting dopant's energy there by tenths of an eV from a relaxed film's.", "In r²SCAN the segregation energy from Si changes by +0.22 eV at the lower density, so the main value isn't a lone dopant's.", "Inside Ti₅Si₃, r²SCAN puts C 3.37 eV lower as an interstitial, so the main value from there isn't counted from its lowest site.", "In r²SCAN C lies lower inside Ti₅Si₃ than on any site that was found at the interface."]}, "run_times": ["r²SCAN relaxation in our DFT code, 30 runs (166 to 167 atoms): 279 to 913 s each on 16 vCPUs (AMD EPYC).", "search of the dopant's sites with the learned potential PET-MAD (166 atoms): 769 s on 16 vCPUs (AMD EPYC).", "r²SCAN single point in our DFT code, 30 runs (2 to 167 atoms): 3 to 682 s each on 16 vCPUs (AMD EPYC).", "HSE06 single point in our DFT code, 6 runs (166 to 167 atoms): 496 to 744 s each on 60 vCPUs (AMD EPYC, Intel Xeon).", "HSE06 single point in our DFT code, 6 runs (166 to 167 atoms): 418 to 514 s each on 32 vCPUs (AMD EPYC).", "HSE06 single point in our DFT code (2 atoms): 7 s on 16 vCPUs (AMD EPYC).", "r²SCAN relaxation in our DFT code, 5 runs (498 atoms): 756 to 1,314 s each on 32 vCPUs (AMD EPYC).", "r²SCAN single point in our DFT code, 5 runs (498 atoms): 583 to 1,105 s each on 60 vCPUs (AMD EPYC, Intel Xeon).", "r²SCAN band edges of a bulk crystal in our DFT code, 2 runs (2 atoms): 5 s each on 16 vCPUs (AMD EPYC).", "HSE06 band edges of a bulk crystal in our DFT code (2 atoms): 7 s on 16 vCPUs (AMD EPYC)."]}